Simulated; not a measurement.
{"formula": "MnSn3S6", "space_group": "P2_1/m", "property": "Mössbauer parameters", "of": {"nucleus": "119Sn"}, "method": {"name": "r²SCAN", "program": "dft", "known_error": "In our tests its isomer shifts missed 27 measured ones by 0.12 mm/s on average, and its splittings were typically a quarter off, and too large for tin(II)."}, "notes": ["The parameters are for atoms at rest. Velocities are for the γ ray of 23.87 keV. The splitting has the sign of eQVzz, for the excited level's tabulated quadrupole moment Q of −132 mb (Stone, IAEA, INDC(NDS)-0833, 2021). A site's number counts its element's sites in the structure's order.", "The hyperfine field rests on the calculated magnetic order, leaves out its orbital and dipolar parts, and isn't given as a value. At Sb in Pd₂MnSb it was 15% too large (Phys. Rev. C 13, OSTI 7362589).", "The isomer shift is against CaSnO₃ or SnO₂, from the density at the nucleus by a straight line that is fitted to the measured shifts of 27 sites. How well it ranks similar crystals hasn't been tested.", "Spin–orbit coupling is left out, which can move the gradients at and beside Sn. In our tests it moved some heavy elements' by next to nothing, and Bi's in Bi₂Se₃ by over half.", "The gradients are those of the magnetic state, whose order, uneven filling of the orbitals or slight distortion can give a site a gradient or an asymmetry that the structure's symmetry forbids.", "Where the asymmetry is near 1, the signs and Vzz's axis say little.", "The remaining notes are on the crystal's structure and ground state.", "r²SCAN can choose the wrong magnetic order, or give one to a crystal that really has none."], "caution": "The crystal's structure or ground state is in some doubt; see the notes after the results.", "values": {"sites": {"Sn1": {"isomer_shift_mm_per_s": 1.27, "quadrupole_splitting_mm_per_s": 0.34, "Vzz_1e21_V_per_m2": -3.57, "asymmetry": 0.94, "Vzz_axis": "along b", "contact_hyperfine_field_T": null}, "Sn2": {"isomer_shift_mm_per_s": 3.7, "quadrupole_splitting_mm_per_s": 0.96, "Vzz_1e21_V_per_m2": -10.1, "asymmetry": 0.95, "Vzz_axis": "at 47° to its shortest bond (to S)", "contact_hyperfine_field_T": null}, "Sn3": {"isomer_shift_mm_per_s": 1.28, "quadrupole_splitting_mm_per_s": 0.63, "Vzz_1e21_V_per_m2": -7.46, "asymmetry": 0.25, "Vzz_axis": "towards a neighbouring S", "contact_hyperfine_field_T": null}}, "mean_isomer_shift_mm_per_s": 2.08}, "structure": {"cell": {"a": 9.229, "b": 3.765, "c": 12.964, "beta": 94.99}, "sites": [["Mn", "2e", 0.044, 0.25, 0.1356], ["Sn", "2e", 0.127, 0.25, 0.6021], ["Sn", "2e", 0.3906, 0.25, 0.377], ["Sn", "2e", 0.6636, 0.25, 0.9606], ["S", "2e", 0.1565, 0.25, 0.9636], ["S", "2e", 0.4091, 0.25, 0.5942], ["S", "2e", 0.5085, 0.25, 0.1168], ["S", "2e", 0.8002, 0.25, 0.8027], ["S", "2e", 0.8561, 0.25, 0.5416], ["S", "2e", 0.8666, 0.25, 0.2699]], "relaxed_in": "r²SCAN", "starting_structure": "a calculated one from the Alexandria database"}, "ground_state": {"method": "r²SCAN", "program": "dft", "energy_above_hull_meV_per_atom": 56, "magnetic_order": "antiferromagnetic"}, "notes_on_the_results": {"notes": ["At Sn1 the calculation gives a contact hyperfine field of size 7.3 T.", "At Sn2 the calculation gives a contact hyperfine field of size 2.4 T.", "At Sn3 the calculation gives a contact hyperfine field of size 18.8 T.", "By Löwdin's projections, Sn1's valence shell holds 1.20 s and 1.96 p electrons, of which the p orbital along the axis of Vzz holds 0.66 electrons, and the two across it 0.65 each on average; Sn2's valence shell holds 1.86 s and 1.61 p electrons, of which the p orbital along the axis of Vzz holds 0.62 electrons, and the two across it 0.50 each on average; Sn3's valence shell holds 1.21 s and 1.96 p electrons, of which the p orbital along the axis of Vzz holds 0.67 electrons, and the two across it 0.64 each on average. These counts move charge from anions to cations, so they compare only between sites with like neighbours, and to about 0.03 electron. In our tests an imbalance of under 0.2 electron followed the gradient poorly. In a few test crystals an s electron was worth about +3.6 mm/s of shift, and a p electron −0.4.", "The remaining notes are on the crystal's structure and ground state.", "The crystal's relaxation moved far from the starting structure.", "In its magnetic order, a distortion shifts atoms by up to 0.03 Å, which is averaged out in the structure that is given.", "Without a U, the gap in r²SCAN of a compound with moments on an open d shell can be several times too narrow."]}, "run_times": {"this_property": ["r²SCAN single point with electric field gradients (40 atoms, 60 k-points, spin-polarised): 94 s on 16 vCPUs (AMD EPYC).", "r²SCAN single point (40 atoms, 60 k-points, spin-polarised): 2.0 min on 16 vCPUs (AMD EPYC).", "Together these used 57 vCPU-minutes."]}}